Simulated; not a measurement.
{"film": "NiSi", "face": "NiSi(010)", "precursor": "NiCp(NO)", "co_reactants": ["SiH3Cl"], "abbreviations": {"CpH": "cyclopentadiene, C5H6", "Cp": "cyclopentadienyl, C5H5"}, "about": "A calculated cycle of thermal atomic layer deposition (ALD), in growth on one face of the film itself, so it says nothing of nucleation on another material. Its values are calculated, and use a measurement only where they say so. The precursor and the process may never have been tried, and volatility wasn't calculated. * marks an adsorbed species, (g) a gas and (s) a solid. Formulas show which atoms are joined, and no multiple bonds.", "caveat": "In rev-vdW-DF2's tests of this slab with Cl, CO and an adatom, a finer k-mesh than the energies' moved an energy of adsorption by up to 0.01 eV (0.9%), a wider cell (where the site was the same) by 0.05 eV (3.9%), and more held layers by 0.03 eV (2.3%), where the percentages are of those energies' mean size. Large adsorbates in the wide cell also shift the top atoms sideways, by up to 0.5 Å, which those tests don't cover. ", "series": ["Thermal ALD on NiSi(010) with SiH3Cl, in which the metal's precursor changes", "Thermal ALD on NiSi(010) from NiCp(NO), in which the co-reactant changes", "Thermal ALD from NiCp(NO) and SiH3Cl, in which the film or its face changes"], "conditions": "NiCp(NO) at 10 Pa for 2 s, then SiH3Cl at 100 Pa for 10 s, each followed by 5 s in vacuum.", "method": {"slab": "The slab was cut from the crystal at rev-vdW-DF2's lattice (a = 5.156, b = 3.364, c = 5.600 Å), and is 6.7 Å thick, with its lowest 40% of atoms held and Ni and Si outermost. In rev-vdW-DF2 its surface energy is 16% above that of the lowest face that was tried, (111), at chemical potentials midway between those of the film's equilibria with its two neighbouring solids.", "dft": "Plane-wave PAW DFT in our DFT code. Each adsorbed fragment and each step was calculated alone on a slab about 11 to 14 Å wide. Learned potentials proposed poses and paths, and rev-vdW-DF2 gave the structures and the adsorbates' harmonic vibrations. r²SCAN+rVV10, optB88-vdW and RPBE are single points on those. optB88-vdW is close kin to rev-vdW-DF2, so their agreement shows little. RPBE has no dispersion, and can leave a molecule unbound on those structures, which acts as a false barrier to its landing, so its kinetics means little for bulky precursors.", "network": "The steps were listed by rule: the loss of each ligand, the scissions of small fragments, chosen transfers of H and of ligands, and the ways to volatile products. A step outside that list may be faster. A metal complex or silane that any of our cycles doses is taken only in the pose in which it lands, even where a step makes it on the face. Some have a form that is lower by 0.2 to about 2 eV, so such a step can be far too slow. A larger ligand breaks down only by the one or two routes that a rough search with the learned potential PET-MAD found easiest, and takes H in one order. That choice matters: for one Ru precursor, adding other cycles' carbon fragments cut the growth 7 to 600 times, and the precursor's own deposition thousands of times.", "rates": "Harmonic transition-state theory, on the adsorbates' own modes less a saddle's lowest, with those under 50 cm⁻¹ raised to that, and ideal gases with their full entropy. There's no tunnelling, and equivalent paths count once. Diffusion and a molecule's landing in its adsorbed state are assumed to have no barrier. An atom joins or leaves a solid, with no barrier, as a bare adatom. On a flat face a lone one usually lies well above the solid, so the last ligand may leave more easily at a real step or island. A metal atom can also do so with one of the face's O, as at a kink, and in a further run with one halogen. Either can give etching, which may or may not be real. Where DFT's layers of a compound film's own elements, or of Al or Zn, gather into islands, atoms also pass straight between those and the solids, which can speed etching as well as growth, though a step's values are a lone adatom's. Other atoms first have to leave theirs.", "simulation": "Our own mean-field rate equations, with 15 sites a nm² and nothing fitted to measurements, ran from the clean face for up to 100 cycles. Residues can go on building up for thousands, so even a growth that isn't marked as still changing may later fall, or stop. By-products never return, one with a metal, Si or B but no C or H leaves no faster than its vapour pressure in that functional allows (where it isn't also a reactant, and the calculated solids and 100 Pa of O2 can make it up; RPBE's is often many powers of ten above the others', and can give false etching), and the face keeps its structure. In a cycle, residues stay on top and block the face, and a solid that their chemical potentials favour is only noted. The precursor was also run by itself, on the steps that all its cycles on this face share, and once more with its metal's carbides, nitrides, oxides and phosphides free to grow and one atomic layer of the film within reach. Any carbon of its own can also become graphite, with no barrier, in a third such run, and in no other. In those three its own O, and its N except on a nitride, are crowded as its other fragments are. No other solid has a surface of its own, so the model can miss the growth of an oxide that ends a real window. The cycles ended sooner only where they repeated exactly, or were very slow to integrate. Any others are marked as still changing if their deposit varied by over 5% plus 0.005 atoms a nm² in the last 30, unless they swing. A swing's mean can depend on the time steps. The metal and each calculated compound of the film's two elements can grow, with no barrier to nucleation or to mixing, though a bare metal atom reaches a compound only through its pure solid, and one atomic layer of the earlier film can react in each cycle, or in the whole of a reactant's run by itself. Many windows rest on that depth. Si or B that nothing takes up stays adsorbed, so its dose limits itself by assumption. Bare foreign adatoms that are under 1e-20 a site name no solid, unless the face also holds islands of them, or bare carbon chains.", "crowding": "A fragment's binding weakens as in DFT's layers of it, or of one with the same two or more atoms other than H, and steeply beyond the densest, which a small cell can make too sharp for a large ligand. Any other, and NH3, is raised by the layer's spreading pressure times its van der Waals footprint, and if it's volatile by at most its binding. Any attraction in DFT's layers is left out, unless single atoms gather into islands. A gas with a calculated vapour pressure counts as volatile above 1e-4 Pa, a sharp switch that can itself start or stop the growth. Only this cycle's own layers lend their curves, so another cycle on this face may crowd the same fragment differently. A molecule that may lie on top of the layer takes almost no room, so one that evaporates slowly can pile up past a layer. A metal complex's saddle is raised as its reactants are, and any other by the mean of its two sides. There are no hydrogen bonds between unlike species, so NH3 and H2O are hindered too much. In 5678 of our rev-vdW-DF2 calculations of a fragment or a saddle in a layer of another, made after this rule was chosen, the mean rise was 0.52 eV, and 0.80 eV by this rule, whose mean error was 0.50 eV (77% of the rises' mean size). 40% of those layers were of O, CO, Cl or F, and 75% on pure metals. A full layer can jam, since a step's products need their whole size in it, which can give a false lack of growth. Growth can be very sensitive to those sizes: making one residue 7% smaller cut one cycle's a hundredfold, and giving fragments that differ only in H their own sizes, in place of one, moved some onsets by over 200 K, in several functionals alike. The model also assumes that H crowds only H, that bare metal atoms crowd only each other, that a co-reactant's own O, N, halogen, Si, B, Al or Zn species crowd only each other (but for O beside a halide or oxide precursor), and that all the rest crowd each other. In DFT's layers those groups do crowd each other. The assumption stands in for a real layer's defects and for reactions on top of it, so the groups' amounts can add up to more than a real face holds. One further run has a single group. Where a layer was calculated in two cells, and its lone fragment binds more strongly in the wider one than in the narrower, that gain is left out, as is any smaller repulsion."}, "checks_against_measurements": ["This model missed our pass mark against published processes (70% of each outcome right, and temperatures within 50 K, better than guessing their median and 75% in order). So did an earlier version, whose cases guided its changes. It ran at its own doses, on flat faces, and is fitted to no case, but wasn't built blind to any. Growth counted, self-limited or not, at any temperature that the paper tried, unless one foreign solid stayed favoured. The figures are rev-vdW-DF2's. Its new cases are too few for a pass. Of 6 processes that grew the metal, it grew it in 3, but all of those are just old cases with one more dose. In 6 that grew an oxide or a nitride, it grew no metal, but nothing else either. For 7 precursors, its temperatures of decomposition were a mean 219 K from the published ones (42% of the absolute temperature; +162 K with its sign), or 120 K (23%; +40 K) if their carbon can become graphite, against 85 K for guessing their median. Many of the published ones are only upper bounds, and one is disputed. On the old cases, which are no test of the changes, it grew the metal in 19 of the 24 that did (RPBE in 4, and rev-vdW-DF2 in 2 if every adsorbate crowds every other), and wrongly in 3 of the 11 that didn't. It was off by 78 K (16%; +58 K) in 18 lowest reported temperatures of growth, against 47 K for guessing, and by 267 K (50%; +255 K) in 8 of decomposition, or 126 K (24%; +37 K) with graphite, against 86 K. Temperatures outside 50 to 650 °C count as those ends, and without graphite 9 of the 15 precursors didn't decompose below 650 °C. Most of the processes that grew the metal burn the ligands of Ru, Rh or Ir, and none confirms the model's growth from a chloride, or of a silicide or an aluminide.", "The model also missed our pass mark on published processes for Co, Cu, Ni, Pt, W and four nitrides, with no silicide or aluminide among them. They were listed beforehand, but the model was then changed after runs on closely related cycles, and a few weren't calculated. In rev-vdW-DF2 it grew the metal in 13 of 15 that did (7 if every adsorbate crowds every other, and 4 in RPBE), though two of those were only a Cu precursor's own decomposition. The count stayed at 13 until more of nitrogen's steps were added, which made it 14, but that came after these results had been seen, so the gain is no test. It grew the metal in just 2 of 12 more that had been set aside as poorer tests. It grew a conducting nitride in 2 of 10 that did, and only from 450 °C. Of 28 that gave an oxide, another nitride or nothing, it wrongly grew the conductor in 11 (4 with that crowding), and nothing in 14. With O₂ or O₃ as the only co-reactant, all 12 processes of Co, Cu, Ni and W really gave oxides, but it gave the metal in 7. It was off by a mean 122 K (23% of the absolute temperature; +89 K with its sign) in 11 lowest reported temperatures of growth, most of all on the nitrides, against 79 K for guessing their median. In 11 temperatures of decomposition, many only bounds and none on Cu or Ni, it was off by 264 K (51%; +264 K), or 135 K (26%; +84 K) with graphite, against 66 K. Those figures count as 650 °C the 2 that didn't grow below that, and the 7 that didn't decompose (1 with graphite).", "Against the tabulated enthalpies of 26 whole reactions of 12 precursors (halides, carbonyls and RuO₄), for each molecule of precursor, the mean absolute error was 1.57 eV (47% of the mean size) in rev-vdW-DF2, 1.59 (47%) in r²SCAN+rVV10, 1.94 (57%) in optB88-vdW and 1.76 (52%) in RPBE. Every one was too far uphill in every method, so the methods' spread doesn't show this error. VASP repeated three of them in all but RPBE, and was a further 0.05 to 0.36 eV uphill (2% to 13% of the error). In rev-vdW-DF2, 93 differences between them of over 0.3 eV (5.1 on average) were 15% off, and 95% had the right sign. So rev-vdW-DF2 missed our pass mark (0.5 eV and 15%). For 3 that burn two precursors' ligands, the mean absolute error was 5.53 eV (8.9% of the mean size) in rev-vdW-DF2, 4.46 (7.1%) in r²SCAN+rVV10, 5.67 (9.1%) in optB88-vdW and 4.88 (7.8%) in RPBE. So rev-vdW-DF2 missed our pass mark (the same).", "Against 15 barriers of small molecules on Ru, Rh, Ir and NiAl, derived from measurements (three are those of functionals that match molecular beams, one of them RPBE), the mean absolute error was 0.41 eV (46% of the mean size) in rev-vdW-DF2, 0.50 (55%) in r²SCAN+rVV10, 0.35 (39%) in optB88-vdW and 0.16 (18%) in RPBE. On average rev-vdW-DF2 put the 7 from the gas 0.56 eV (77%) too low, the 5 splittings on the surface 0.29 eV (31%) too low and the 3 recombinations 0.28 eV (22%) too high. In rev-vdW-DF2, 29 differences between them of over 0.2 eV (0.87 on average) were 58% off, and 86% had the right sign. So rev-vdW-DF2 missed our pass mark (0.2 eV and 25%, with differences under 50% off and 85% right in sign). RPBE met it. Trends between faces are barely tested. No measured case had a halogen, a precursor or a large ligand, or was on Mo or a silicide.", "Against 9 binding energies of H, O and small molecules on Ru, Rh and Ir, derived from measurements, the mean absolute error was 0.33 eV (29% of the mean size) in rev-vdW-DF2, 0.49 (43%) in r²SCAN+rVV10, 0.33 (29%) in optB88-vdW and 0.29 (25%) in RPBE. In rev-vdW-DF2, all of them were too strong. RPBE's error is mostly that of NH₃ and two alkanes, which it binds too weakly or not at all. In rev-vdW-DF2, 7 differences between them of over 0.2 eV (0.61 on average) were 25% off, and 100% had the right sign. So rev-vdW-DF2 missed our pass mark (0.2 eV and 25%, with differences under 50% off and 85% right in sign). Trends between faces are barely tested. No measured case had a halogen, a precursor or a large ligand, or was on Mo or a compound."], "this_network": {"fragments": 101, "steps": {"with a saddle": 138, "with no saddle on their lowest proposed path": 3, "with an estimated top": 2, "dropped, since a fragment of theirs falls apart by itself": 1}, "layers": 24}, "how_steps_are_given": "Each functional's list is the reaction energy and the barrier (electronic, in eV), and log10 of the rate constant per second at 200, 300 and 400 °C. All are for the bare face, and count from reactants that lie apart, so crowding changes them. A rate is the constant times each reactant's coverage, and a landing's is for one site at its dose's pressure. The bonds and the prefactor are rev-vdW-DF2's, and the prefactor goes with the electronic barrier at 300 °C. The lists of fastest steps rank only scissions, chosen transfers and desorption, and not additions or most other reverse steps, which may be faster.", "cycle": {"simulation": "rev-vdW-DF2's at 400 °C", "outcome": "no growth of NiSi, with solid Si3N4 favoured", "route": "A closed route for one unit of film, which doesn't run at any useful rate. It's pieced together from the commonest steps in any of that simulation's cycles, with a preference for taking up a co-reactant and for ordinary by-products.", "net": {"reaction": "NiCp(NO)(g) + 6/5 SiH3Cl(g) → NiSi(s) + 4/5 CpH(g) + 1/5 SiCl2(g) + CO(g) + 4/5 HCl(g) + NH3(g)", "electronic energy, and free energy at 200, 300 and 400 °C with each gas at 1 bar, in eV": {"rev-vdW-DF2": [-1.98, -2.96, -3.19, -3.41], "r²SCAN+rVV10": [-2.09, -3.07, -3.3, -3.52], "optB88-vdW": [-1.86, -2.83, -3.06, -3.29], "RPBE": [-1.81, -2.79, -3.02, -3.24]}, "agreement": "The functionals agree on the sign at 300 °C, where they differ by up to 0.28 eV, or 9% of its mean size.", "by_other_methods": {"about": "Enthalpy at 298 K, partly from measurement. The gases and the solid's free atoms are in each method, in Gaussians, with rev-vdW-DF2's vibrations. The atoms condense by their elements' measured enthalpies of sublimation (CRC Handbook, 2000), and a compound forms from its elements in rev-vdW-DF2. It has no spin–orbit coupling, whose lowering of a heavy atom would put deposition further downhill. No rate or simulation uses it. Against the tabulated enthalpies of 12 reductions of gaseous halides and oxides by H₂, the mean absolute error was 0.46 eV (20% of the mean size) in ωB97M-V, 0.55 (23%) in ωB97M(2) and 0.35 (15%) in CCSD(T). So ωB97M-V missed our pass mark (0.5 eV and 15%). On the 26 reactions by which the slabs' methods were checked, the mean absolute error was 0.72 eV (21% of the mean size) in ωB97M-V, 0.85 (25%) in ωB97M(2) and 0.32 (9.4%) in CCSD(T). On the 3 that burn ligands, the mean absolute error was 1.68 eV (2.7% of the mean size) in ωB97M-V, 1.68 (2.7%) in ωB97M(2) and 0.32 (2.1%) in CCSD(T) (on the 1 that gave a value). No scored case had Rh or Ir. The double hybrid ωB97M(2) can break down on Ni and Co complexes: it gives 4.0 eV for Ni(CO)4 → Ni + 4 CO, over twice CCSD(T)'s 1.9. No scored case had Co.", "enthalpy_at_25_°C_eV": {"CCSD(T)": -2.45, "ωB97M-V": -3.75, "ωB97M(2)": -1.91}}}, "doses": [{"dose": "NiCp(NO)", "sum": "NiCp(NO)(g) + 6/5 Si* → NiSi(s) + 3/5 CpH(g) + 1/5 cyclo[CH(Si)CHCHCHCH]* + 1/5 CHCHC* + 2/5 CO(g) + N* + 3/5 O*", "steps": [{"step": "NiCp(NO)(g) → NiCp(NO)*", "rev-vdW-DF2": [-2.83, 0.0, 3.8, 3.8, 3.7], "r²SCAN+rVV10": [-3.32, 0.0, 3.8, 3.8, 3.7], "optB88-vdW": [-2.93, 0.0, 3.8, 3.8, 3.7], "RPBE": [-1.33, 0.0, 3.8, 3.8, 3.7]}, {"step": "NiCp(NO)* → Ni(Cp)* + NO*", "rev-vdW-DF2": [-0.76, 0.29, 9.9, 10.5, 10.8], "r²SCAN+rVV10": [-0.9, 0.28, 10.0, 10.5, 10.8], "optB88-vdW": [-0.61, 0.28, 10.0, 10.5, 10.9], "RPBE": [-0.42, 0.3, 9.8, 10.4, 10.7], "bonds_at_the_saddle": "Ni–N 2.35 Å", "log10_prefactor": 13.0}, {"step": "Ni(Cp)* → Ni* + (Cp)*", "rev-vdW-DF2": [-0.24, 0.73, 5.4, 6.7, 7.6], "r²SCAN+rVV10": [-0.34, 0.82, 4.5, 5.9, 6.9], "optB88-vdW": [-0.26, 0.71, 5.7, 6.9, 7.8], "RPBE": [-0.2, 0.81, 4.6, 6.0, 7.0], "bonds_at_the_saddle": "Ni–C 2.64 Å", "log10_prefactor": 13.1}, {"step": "(Cp)* → cyclo[CCHCHCHCH]* + H*", "times": "1/5", "rev-vdW-DF2": [0.31, 1.56, -0.6, 2.1, 3.9], "r²SCAN+rVV10": [0.28, 1.74, -2.5, 0.5, 2.6], "optB88-vdW": [0.25, 1.51, 0.0, 2.5, 4.3], "RPBE": [0.3, 1.42, 0.9, 3.3, 5.0], "bonds_at_the_saddle": "C–H 1.56 Å", "log10_prefactor": 15.8}, {"step": "(Cp)* + Si* → cyclo[CH(Si)CHCHCHCH]*", "times": "1/5", "rev-vdW-DF2": [0.33, 0.81, 5.3, 6.8, 7.8], "r²SCAN+rVV10": [0.38, 0.97, 3.5, 5.3, 6.6], "optB88-vdW": [0.29, 0.75, 5.9, 7.3, 8.3], "RPBE": [0.43, 0.81, 5.2, 6.7, 7.8], "bonds_at_the_saddle": "Si–C 2.58 Å", "log10_prefactor": 13.9}, {"step": "cyclo[CCHCHCHCH]* → CHCHCHCHC*", "times": "1/5", "rev-vdW-DF2": [-0.34, 1.4, -2.0, 0.5, 2.2], "r²SCAN+rVV10": [-0.38, 1.45, -2.6, 0.0, 1.8], "optB88-vdW": [-0.38, 1.49, -3.0, -0.3, 1.5], "RPBE": [-0.17, 1.58, -3.9, -1.1, 0.9], "bonds_at_the_saddle": "C–C 2.04 Å", "log10_prefactor": 12.8}, {"step": "CHCHCHCHC* → CCHCHCHC* + H*", "times": "1/5", "rev-vdW-DF2": [0.81, 1.36, 0.9, 3.2, 4.8], "r²SCAN+rVV10": [0.78, 1.44, 0.1, 2.5, 4.2], "optB88-vdW": [0.83, 1.38, 0.6, 2.9, 4.6], "RPBE": [0.84, 1.23, 2.2, 4.3, 5.7], "bonds_at_the_saddle": "C–H 1.80 Å", "log10_prefactor": 15.1}, {"step": "CCHCHCHC* → CHCHCHC* + C*", "times": "1/5", "rev-vdW-DF2": [-0.26, 1.56, -2.7, 0.1, 2.1], "r²SCAN+rVV10": [-0.48, 1.54, -2.4, 0.4, 2.3], "optB88-vdW": [-0.27, 1.53, -2.4, 0.4, 2.4], "RPBE": [-0.2, 1.52, -2.2, 0.5, 2.5], "bonds_at_the_saddle": "C–C 2.21 Å", "log10_prefactor": 13.9}, {"step": "CHCHCHC* → CHCHC* + CH*", "times": "1/5", "rev-vdW-DF2": [0.11, 1.78, -5.1, -1.9, 0.4], "r²SCAN+rVV10": [-0.04, 1.88, -6.1, -2.7, -0.4], "optB88-vdW": [0.13, 1.82, -5.5, -2.3, 0.0], "RPBE": [0.14, 1.83, -5.6, -2.3, 0.0], "bonds_at_the_saddle": "C–C 2.30 Å", "log10_prefactor": 13.8}, {"step": "NO* → N* + O*", "rev-vdW-DF2": [-3.03, 0.23, 11.2, 11.6, 11.9], "r²SCAN+rVV10": [-3.25, 0.24, 11.1, 11.5, 11.8], "optB88-vdW": [-3.1, 0.21, 11.4, 11.7, 12.0], "RPBE": [-2.95, 0.21, 11.4, 11.8, 12.0], "bonds_at_the_saddle": "N–O 1.83 Å", "log10_prefactor": 13.6}, {"step": "CH* → C* + H*", "times": "1/5", "rev-vdW-DF2": [0.46, 0.96, 3.9, 5.5, 6.7], "r²SCAN+rVV10": [0.38, 1.01, 3.4, 5.1, 6.3], "optB88-vdW": [0.47, 1.04, 3.1, 4.9, 6.1], "RPBE": [0.55, 1.08, 2.7, 4.5, 5.8], "bonds_at_the_saddle": "C–H 1.78 Å", "log10_prefactor": 14.0}, {"step": "(Cp)* + H* → CpH*", "times": "3/5", "rev-vdW-DF2": [-0.05, 0.89, 4.3, 6.0, 7.1], "r²SCAN+rVV10": [0.06, 1.03, 2.9, 4.8, 6.1], "optB88-vdW": [-0.06, 0.88, 4.4, 6.0, 7.2], "RPBE": [-0.05, 0.88, 4.5, 6.1, 7.2], "bonds_at_the_saddle": "C–H 1.70 Å", "log10_prefactor": 13.8}, {"step": "CpH* → CpH(g)", "times": "3/5", "rev-vdW-DF2": [2.32, 2.32, -5.2, -1.1, 1.8], "r²SCAN+rVV10": [2.72, 2.72, -9.6, -4.6, -1.2], "optB88-vdW": [2.23, 2.23, -4.3, -0.3, 2.5], "RPBE": [1.05, 1.05, 8.3, 10.1, 11.4], "log10_prefactor": 19.3}, {"step": "C* + O* → CO*", "times": "2/5", "rev-vdW-DF2": [0.96, 2.12, -9.1, -5.2, -2.5], "r²SCAN+rVV10": [1.22, 2.3, -11.0, -6.8, -3.8], "optB88-vdW": [1.0, 2.17, -9.7, -5.7, -2.8], "RPBE": [0.62, 2.07, -8.6, -4.8, -2.1], "bonds_at_the_saddle": "C–O 2.09 Å", "log10_prefactor": 13.5}, {"step": "CO* → CO(g)", "times": "2/5", "rev-vdW-DF2": [1.24, 1.24, 3.1, 5.3, 6.7], "r²SCAN+rVV10": [1.35, 1.35, 1.9, 4.3, 5.9], "optB88-vdW": [1.2, 1.2, 3.5, 5.5, 7.0], "RPBE": [0.86, 0.86, 7.1, 8.5, 9.5], "log10_prefactor": 16.1}, {"step": "Ni* → Ni(s)", "reaction_energy_eV": {"rev-vdW-DF2": 0.43, "r²SCAN+rVV10": 0.46, "optB88-vdW": 0.39, "RPBE": 0.47}}, {"step": "Ni(s) + Si* → NiSi(s)", "reaction_energy_eV": {"rev-vdW-DF2": -0.71, "r²SCAN+rVV10": -0.65, "optB88-vdW": -0.7, "RPBE": -0.67}}]}, {"dose": "SiH3Cl", "sum": "1/5 cyclo[CH(Si)CHCHCHCH]* + 6/5 SiH3Cl(g) + 1/5 CHCHC* + N* + 3/5 O* → 1/5 CpH(g) + 1/5 SiCl2(g) + 3/5 CO(g) + 4/5 HCl(g) + NH3(g) + 6/5 Si*", "steps": [{"step": "SiH3Cl(g) → SiH3Cl*", "times": "6/5", "rev-vdW-DF2": [-0.96, 0.0, 5.0, 5.0, 4.9], "r²SCAN+rVV10": [-1.14, 0.0, 5.0, 5.0, 4.9], "optB88-vdW": [-0.85, 0.0, 5.0, 5.0, 4.9], "RPBE": [-0.22, 0.0, 3.4, 3.1, 3.0]}, {"step": "CHCHC* → C2H2* + C*", "times": "1/5", "rev-vdW-DF2": [0.48, 1.31, -0.5, 1.9, 3.5], "r²SCAN+rVV10": [0.36, 1.36, -1.0, 1.4, 3.2], "optB88-vdW": [0.47, 1.33, -0.8, 1.7, 3.4], "RPBE": [0.46, 1.32, -0.6, 1.8, 3.5], "bonds_at_the_saddle": "C–C 2.22 Å", "log10_prefactor": 13.4}, {"step": "SiH3Cl* → SiH2Cl* + H*", "times": "6/5", "rev-vdW-DF2": [-0.53, 0.11, 12.3, 12.5, 12.6], "r²SCAN+rVV10": [-0.64, 0.16, 11.8, 12.1, 12.2], "optB88-vdW": [-0.57, 0.12, 12.2, 12.4, 12.6], "RPBE": [-0.55, 0.16, 11.8, 12.1, 12.2], "bonds_at_the_saddle": "Si–H 2.23 Å", "log10_prefactor": 13.5}, {"step": "SiH2Cl* → SiHCl* + H*", "times": "6/5", "rev-vdW-DF2": [-0.67, 0.26, 10.9, 11.3, 11.6], "r²SCAN+rVV10": [-0.91, 0.26, 10.9, 11.3, 11.6], "optB88-vdW": [-0.63, 0.29, 10.6, 11.1, 11.4], "RPBE": [-0.68, 0.31, 10.4, 10.9, 11.3], "bonds_at_the_saddle": "Si–H 2.59 Å", "log10_prefactor": 13.6}, {"step": "SiHCl* → SiCl* + H*", "times": "6/5", "rev-vdW-DF2": [-0.3, 0.27, 10.1, 10.6, 10.9], "r²SCAN+rVV10": [-0.26, 0.41, 8.6, 9.3, 9.9], "optB88-vdW": [-0.29, 0.28, 10.0, 10.5, 10.9], "RPBE": [-0.29, 0.3, 9.8, 10.3, 10.7], "bonds_at_the_saddle": "Si–H 2.17 Å", "log10_prefactor": 13.0}, {"step": "C2H2* → CHC* + H*", "times": "1/5", "rev-vdW-DF2": [0.63, 1.46, -0.6, 1.9, 3.6], "r²SCAN+rVV10": [0.63, 1.56, -1.6, 1.0, 2.8], "optB88-vdW": [0.65, 1.54, -1.5, 1.1, 2.9], "RPBE": [0.74, 1.54, -1.5, 1.1, 3.0], "bonds_at_the_saddle": "C–H 1.59 Å", "log10_prefactor": 14.7}, {"step": "CHC* → CH* + C*", "times": "1/5", "rev-vdW-DF2": [-0.16, 0.83, 4.4, 5.9, 7.0], "r²SCAN+rVV10": [-0.34, 0.82, 4.6, 6.1, 7.1], "optB88-vdW": [-0.18, 0.85, 4.2, 5.7, 6.8], "RPBE": [-0.11, 0.88, 3.8, 5.4, 6.6], "bonds_at_the_saddle": "C–C 2.25 Å", "log10_prefactor": 13.2}, {"step": "CH* → C* + H*", "times": "1/5", "values": "as above"}, {"step": "C* + O* → CO*", "times": "3/5", "values": "as above"}, {"step": "CO* → CO(g)", "times": "3/5", "values": "as above"}, {"step": "H* + N* → NH*", "rev-vdW-DF2": [-0.16, 1.19, 0.9, 3.1, 4.6], "r²SCAN+rVV10": [-0.1, 1.38, -1.1, 1.4, 3.2], "optB88-vdW": [-0.13, 1.26, 0.2, 2.5, 4.1], "RPBE": [-0.25, 1.2, 0.8, 3.0, 4.5], "bonds_at_the_saddle": "N–H 1.53 Å", "log10_prefactor": 13.6}, {"step": "NH* + H* → NH2*", "rev-vdW-DF2": [0.29, 1.36, -0.4, 2.0, 3.7], "r²SCAN+rVV10": [0.41, 1.58, -2.8, 0.0, 2.0], "optB88-vdW": [0.33, 1.42, -1.1, 1.4, 3.2], "RPBE": [0.21, 1.35, -0.4, 2.0, 3.7], "bonds_at_the_saddle": "N–H 1.54 Å", "log10_prefactor": 13.9}, {"step": "NH2* + H* → NH3*", "rev-vdW-DF2": [0.31, 0.93, 3.9, 5.5, 6.7], "r²SCAN+rVV10": [0.4, 1.02, 2.9, 4.7, 6.0], "optB88-vdW": [0.36, 0.97, 3.4, 5.2, 6.4], "RPBE": [0.22, 0.87, 4.5, 6.1, 7.1], "bonds_at_the_saddle": "N–H 1.46 Å", "log10_prefactor": 13.7}, {"step": "NH3* → NH3(g)", "rev-vdW-DF2": [1.11, 1.11, 5.1, 7.0, 8.2], "r²SCAN+rVV10": [1.31, 1.31, 3.0, 5.2, 6.8], "optB88-vdW": [1.07, 1.07, 5.5, 7.3, 8.5], "RPBE": [0.6, 0.6, 10.5, 11.4, 12.1], "log10_prefactor": 16.7}, {"step": "SiCl* + H* → HCl* + Si*", "times": "4/5", "note": "Its top isn't a converged saddle, but is held where a learned potential's was.", "rev-vdW-DF2": [1.57, 1.57, -2.2, 0.8, 2.8], "r²SCAN+rVV10": [1.74, 1.74, -4.0, -0.7, 1.6], "optB88-vdW": [1.63, 1.63, -2.9, 0.1, 2.1], "RPBE": [1.62, 1.62, -3.4, -0.5, 1.6], "log10_prefactor": 14.6}, {"step": "HCl* → HCl(g)", "times": "4/5", "rev-vdW-DF2": [0.23, 0.23, 11.7, 12.0, 12.2], "r²SCAN+rVV10": [0.28, 0.28, 11.2, 11.6, 11.8], "optB88-vdW": [0.26, 0.26, 11.5, 11.8, 12.1], "RPBE": [-0.13, 0.0, 13.0, 13.1, 13.1], "log10_prefactor": 14.1}, {"step": "SiCl* → Cl* + Si*", "times": "2/5", "rev-vdW-DF2": [0.02, 0.48, 7.3, 8.2, 8.8], "r²SCAN+rVV10": [-0.08, 0.54, 6.7, 7.7, 8.4], "optB88-vdW": [0.05, 0.48, 7.3, 8.2, 8.8], "RPBE": [0.17, 0.63, 5.7, 6.9, 7.7], "bonds_at_the_saddle": "Si–Cl 2.17 Å", "log10_prefactor": 12.4}, {"step": "cyclo[CH(Si)CHCHCHCH]* + Cl* → cyclo[CH(SiCl)CHCHCHCH]*", "times": "1/5", "rev-vdW-DF2": [-0.05, 0.37, 8.5, 9.2, 9.7], "r²SCAN+rVV10": [0.01, 0.49, 7.4, 8.3, 8.9], "optB88-vdW": [-0.11, 0.36, 8.7, 9.4, 9.9], "RPBE": [-0.17, 0.37, 8.6, 9.3, 9.8], "bonds_at_the_saddle": "Cl–Si 2.49 Å", "log10_prefactor": 12.5}, {"step": "cyclo[CH(SiCl)CHCHCHCH]* → (Cp)* + SiCl*", "times": "1/5", "rev-vdW-DF2": [-0.29, 0.65, 7.0, 8.1, 9.0], "r²SCAN+rVV10": [-0.31, 0.79, 5.5, 6.9, 7.9], "optB88-vdW": [-0.23, 0.66, 6.9, 8.1, 9.0], "RPBE": [-0.43, 0.58, 7.7, 8.8, 9.5], "bonds_at_the_saddle": "Si–C 2.60 Å", "log10_prefactor": 13.9}, {"step": "(Cp)* + H* → CpH*", "times": "1/5", "values": "as above"}, {"step": "CpH* → CpH(g)", "times": "1/5", "values": "as above"}, {"step": "SiCl* + Cl* → SiCl2*", "times": "1/5", "rev-vdW-DF2": [0.34, 0.75, 4.2, 5.6, 6.6], "r²SCAN+rVV10": [0.32, 0.84, 3.2, 4.8, 5.9], "optB88-vdW": [0.3, 0.71, 4.6, 6.0, 6.9], "RPBE": [0.4, 0.84, 3.3, 4.9, 5.9], "bonds_at_the_saddle": "Si–Cl 2.30 Å", "log10_prefactor": 12.2}, {"step": "SiCl2* → SiCl2(g)", "times": "1/5", "rev-vdW-DF2": [2.65, 2.65, -10.0, -5.3, -2.0], "r²SCAN+rVV10": [3.19, 3.19, -15.8, -10.1, -6.1], "optB88-vdW": [2.61, 2.61, -9.6, -4.9, -1.7], "RPBE": [1.91, 1.91, -2.1, 1.2, 3.5], "log10_prefactor": 18.0}]}]}, "competing_reactions": {"fastest_steps_of_each_reactant_and_ligand": {"NiCp(NO)*": [{"step": "NiCp(NO)* → Ni(Cp)* + NO*", "values": "as above"}, {"step": "NiCp(NO)* → Ni(NO)* + (Cp)*", "note": "Its lowest proposed path only rose, with no saddle, so the barrier is a lower bound for that path.", "rev-vdW-DF2": [-0.49, 0.84, 4.6, 6.1, 7.1], "r²SCAN+rVV10": [-0.68, 0.97, 3.1, 4.9, 6.1], "optB88-vdW": [-0.34, 0.82, 4.8, 6.2, 7.3], "RPBE": [-0.19, 0.96, 3.3, 5.0, 6.2], "log10_prefactor": 13.4}, {"step": "NiCp(NO)* → Ni(cyclo[CCHCHCHCH])(NO)* + H*", "rev-vdW-DF2": [-0.12, 1.38, -0.3, 1.9, 3.5], "r²SCAN+rVV10": [-0.29, 1.4, -0.6, 1.7, 3.3], "optB88-vdW": [-0.07, 1.45, -1.1, 1.3, 3.0], "RPBE": [0.33, 1.6, -2.7, -0.1, 1.8], "bonds_at_the_saddle": "C–H 1.52 Å", "log10_prefactor": 14.1}, {"step": "NiCp(NO)* → NiCp(NO)(g)", "rev-vdW-DF2": [2.83, 2.83, -12.3, -7.1, -3.5], "r²SCAN+rVV10": [3.32, 3.32, -17.5, -11.4, -7.2], "optB88-vdW": [2.93, 2.93, -13.3, -8.0, -4.3], "RPBE": [1.33, 1.33, 3.8, 6.1, 7.8], "log10_prefactor": 17.8}], "SiH3Cl*": [{"step": "SiH3Cl* → SiH2Cl* + H*", "values": "as above"}, {"step": "SiH3Cl* → SiH3* + Cl*", "rev-vdW-DF2": [-0.5, 0.23, 10.2, 10.6, 10.9], "r²SCAN+rVV10": [-0.6, 0.19, 10.6, 10.9, 11.1], "optB88-vdW": [-0.55, 0.27, 9.7, 10.2, 10.5], "RPBE": [-0.48, 0.36, 8.8, 9.4, 9.9], "bonds_at_the_saddle": "Si–Cl 2.54 Å", "log10_prefactor": 12.6}, {"step": "SiH3Cl* → SiH3Cl(g)", "rev-vdW-DF2": [0.96, 0.96, 6.7, 8.4, 9.6], "r²SCAN+rVV10": [1.14, 1.14, 4.7, 6.8, 8.2], "optB88-vdW": [0.85, 0.85, 7.9, 9.4, 10.4], "RPBE": [0.22, 0.22, 13.0, 13.1, 13.1], "log10_prefactor": 16.8}], "(Cp)*": [{"step": "(Cp)* → CHCHCHCHCH*", "rev-vdW-DF2": [0.39, 1.22, 0.6, 2.7, 4.3], "r²SCAN+rVV10": [0.46, 1.29, -0.2, 2.1, 3.8], "optB88-vdW": [0.3, 1.26, 0.2, 2.4, 4.0], "RPBE": [0.48, 1.32, -0.5, 1.9, 3.6], "bonds_at_the_saddle": "C–C 2.10 Å", "log10_prefactor": 13.5}, {"step": "(Cp)* → cyclo[CCHCHCHCH]* + H*", "values": "as above"}], "NO*": [{"step": "NO* → N* + O*", "values": "as above"}, {"step": "NO* → NO(g)", "rev-vdW-DF2": [2.61, 2.61, -10.2, -5.4, -2.1], "r²SCAN+rVV10": [2.76, 2.76, -11.7, -6.7, -3.2], "optB88-vdW": [2.64, 2.64, -10.5, -5.7, -2.3], "RPBE": [1.82, 1.82, -1.7, 1.6, 3.8], "log10_prefactor": 17.5}]}, "the_precursor_alone": {"about": "One dose and purge of the precursor on the clean face at 400 °C, in rev-vdW-DF2's simulation.", "gases_given_off_less_taken_up_per_nm2": {"NiCp(NO)(g)": -3.7, "CpH(g)": 0.57, "C2H2(g)": 0.13, "CH2CHCCH(g)": 0.064, "H2(g)": 0.014, "CO(g)": 0.0072}, "left_on_each_nm2": {"N*": 3.7, "O*": 3.7, "cyclo[CH(Si)CHCHCHCH]*": 2.6, "Ni*": 1.5, "CHCHCHC*": 0.44, "C2*": 0.05}, "one_of_its_routes": "2 NiSi(s) + NiCp(NO)(g) → Ni2Si(s) + Ni* + cyclo[CH(Si)CHCHCHCH]* + N* + O*", "steps": [{"step": "NiCp(NO)(g) → NiCp(NO)*", "values": "as above"}, {"step": "NiCp(NO)* → Ni(Cp)* + NO*", "values": "as above"}, {"step": "Ni(Cp)* → Ni* + (Cp)*", "values": "as above"}, {"step": "NO* → N* + O*", "values": "as above"}, {"step": "2 NiSi(s) → Ni2Si(s) + Si*", "reaction_energy_eV": {"rev-vdW-DF2": 0.1, "r²SCAN+rVV10": 0.01, "optB88-vdW": 0.14, "RPBE": 0.05}}, {"step": "(Cp)* + Si* → cyclo[CH(Si)CHCHCHCH]*", "values": "as above"}]}, "by_thermodynamics": {"about": "Each reactant's most favourable overall reaction by itself or with the film, whatever its rate, among the calculated solids and this network's gases, by rev-vdW-DF2's free energy at 300 °C.", "NiCp(NO)": {"reaction": "27/2 NiSi(s) + NiCp(NO)(g) → 29/4 Ni2Si(s) + 1/4 Si3N4(s) + 1/2 SiO2(s) + 5 SiC(s) + 5/2 H2(g)", "electronic energy, and free energy at 200, 300 and 400 °C with each gas at 1 bar, in eV": {"rev-vdW-DF2": [-8.32, -9.11, -9.18, -9.25], "r²SCAN+rVV10": [-9.8, -10.59, -10.66, -10.72], "optB88-vdW": [-8.98, -9.77, -9.84, -9.9], "RPBE": [-5.87, -6.66, -6.74, -6.8]}, "agreement": "The functionals agree on the sign at 300 °C, where they differ by up to 3.92 eV, or 43% of its mean size."}, "SiH3Cl": {"reaction": "3/4 NiSi(s) + SiH3Cl(g) → 3/4 NiSi2(s) + 1/4 SiCl4(g) + 3/2 H2(g)", "electronic energy, and free energy at 200, 300 and 400 °C with each gas at 1 bar, in eV": {"rev-vdW-DF2": [-0.2, -0.54, -0.6, -0.66], "r²SCAN+rVV10": [-0.25, -0.59, -0.65, -0.71], "optB88-vdW": [-0.09, -0.43, -0.49, -0.55], "RPBE": [-0.02, -0.36, -0.42, -0.48]}, "agreement": "The functionals agree on the sign at 300 °C, where they differ by up to 0.23 eV, or 43% of its mean size."}}, "decomposition_in_the_gas": {"method": "Single points in Gaussian bases in our DFT code, on PBE0-D3(BJ) structures, for the single steps that a search with the learned potential OrbMol-v2 found likeliest. Saddles have transition-state theory's rates, and bonds that break without one a ceiling, from rejoining at every collision. The rates are for 10 Pa of the vapour in 100 Pa of N2, and are forward ones alone, so less is lost where the products rejoin. Surfaces, chains and routes of several steps aren't counted, and can be far faster. Against 5 measured rates of silanes' and aluminium alkyls' eliminations at high pressure, the rates were off by a mean factor of 18.1 in ωB97M-V, 19.8 in PBE0-D3(BJ) and 86.0 in r²SCAN-D4. As free-energy barriers, in ωB97M-V, 8 differences between them of over 0.2 eV (0.68 on average) were 29% off, and 100% had the right sign. So ωB97M-V missed our pass mark (tenfold, with differences under 50% off and 85% right in sign). No transition metal's rate was checked, nor the slowing at low pressure. These rates aren't in the simulation.", "NiCp(NO)": {"fastest_at_400_°C": "NiCp(NO) → NiCp + NO", "doubts": ["Some of these results are doubtful; see the notes after them."], "log10 of a ceiling on the calculated channels' forward rate per second at 200, 300 and 400 °C": {"ωB97M-V": [-5.5, -1.3, 1.3], "PBE0-D3(BJ)": [-10.2, -5.0, -1.4], "r²SCAN-D4": [-22.2, -14.8, -9.7], "ωB97M(2)": [-17.9, -11.3, -6.7], "CCSD(T)": [-17.3, -10.8, -6.3]}, "notes_on_the_results": {"doubts": ["ωB97M-V's energy of NiCp(NO) → NiCp + NO is 108 kJ/mol below CCSD(T)'s 351 (both electronic), so the main value is unsure."]}}, "SiH3Cl": {"fastest_at_400_°C": "SiH3Cl → SiHCl + H2", "log10 of the calculated channels' forward rate per second at 200, 300 and 400 °C": {"ωB97M-V": [-16.1, -11.2, -7.7], "PBE0-D3(BJ)": [-14.9, -10.2, -6.9], "r²SCAN-D4": [-14.4, -9.8, -6.6], "ωB97M(2)": [-17.2, -12.1, -8.5], "CCSD(T)": [-16.5, -11.5, -8.0]}}}}, "simulated_growth": {"about": "Simulated every 25 °C. Growth is the metal's atoms a nm² in the last cycle, and counts from 0.15. It's unlimited, as in chemical vapour deposition, if it's over 30 or if a dose of the precursor by itself still deposits over a quarter as much after 200 to 1,900 s of it, on the shared steps, which lack any traps or routes that this cycle's add. That deposit may then still be changing, by tenfold or more. What one reactant deposits otherwise is named at about that share, and etching is a net loss of the metal. Such rates assume an endless supply of gas. Self-limited growth needn't be saturated, since the cycle may clear the residues that stop a reactant by itself. A window is where growth is self-limited, the metal's share of the deposit is within 9 at.% of the film's, the precursor doesn't go on depositing with its residues, and no foreign solid is named. One is named only if it's favoured at the end of every dose (in unlimited growth, of the precursor's), among the elements and the incomplete set of compounds, nearly all binary, that were calculated. The face also has to hold over one atom a nm² of each of its foreign elements, even if only in whole ligands, so a solid may be favoured within a window too. Of several, the one that gains most for each of its atoms is named, though another may be more stable. All four functionals put every checked deposition from a halide, a carbonyl or RuO4 too far uphill, by about half of its enthalpy's mean size, so a lack of growth, or etching, may be false even where they agree.", "doubt": "Any metal from the precursor by itself grows at this compound face's rates, though it would soon cover the face, so such growth may be false. The precursor's carbon has no sink in the model's main runs, so any that stays shuts the face, and limits the growth by assumption. A lack of deposition by the precursor alone, or a window's upper end, is therefore no sign that it's stable. In the other limit, if its carbon can also become graphite with no barrier, which may be too easy, the precursor alone still stops up to 650 °C in rev-vdW-DF2. Other residues, or fragments that don't reach bare C, can still shut the face, so that is no sign of stability either.", "rev-vdW-DF2": {"outcomes": {"50 to 525 °C": "no growth of NiSi, with solid Si3N4 favoured", "550 to 650 °C": "unlimited growth, off the film's composition, with solid Si3N4 favoured"}, "°C": [100, 150, 200, 250, 300, 350, 400], "Ni in a cycle": [0, 0, 0, 0, 0, 0, 0], "Si in a cycle": [0, 0, 0, 0, 0, 0, 0], "Ni from the precursor alone, with no sink for its carbon": [0, 0, 0, 0, 0, 0, 0], "Ni from the precursor alone, if its residues can form solids, and its carbon graphite, with no barrier": [0, 0, 0, 0, 0, 0, 0], "C left in broken ligands by its first dose": [13, 13, 15, 16, 15, 15, 15], "at_400_°C_where_the_cycles_give_no_growth": {"left_on_each_nm2": {"Si*": 16, "N*": 4.2, "O*": 4.0}, "most_limiting_step": "The face is still slowly filling with N, of which the doses remove less than they bring."}}, "r²SCAN+rVV10": {"outcomes": {"50 to 575 °C": "no growth of NiSi, with solid Si3N4 favoured", "600 to 650 °C": "unlimited growth, off the film's composition, with solid Si3N4 favoured"}, "°C": [100, 150, 200, 250, 300, 350, 400], "Ni in a cycle": [0, 0, 0, 0, 0, 0, 0], "Si in a cycle": [0, 0, 0, 0, 0.0053, 0.0052, 0.0056], "Ni from the precursor alone, with no sink for its carbon": [0, 0, 0, 0, 0, 0, 0], "Ni from the precursor alone, if its residues can form solids, and its carbon graphite, with no barrier": [0, 0, 0, 0, 0, 0, 0], "still_changing_in_the_last_cycle": "50 °C", "C left in broken ligands by its first dose": [13, 13, 13, 15, 15, 15, 15], "at_400_°C_where_the_cycles_give_no_growth": {"left_on_each_nm2": {"Si*": 16, "N*": 4.3, "O*": 4.3, "CHCHCHC*": 0.36}, "most_limiting_step": "The face is still slowly filling with C, N and O, of which the doses remove less than they bring."}}, "optB88-vdW": {"outcomes": {"50 to 525 °C": "no growth of NiSi, with solid Si3N4 favoured", "550 to 650 °C": "unlimited growth, off the film's composition, with solid Si3N4 favoured"}, "°C": [100, 150, 200, 250, 300, 350, 400], "Ni in a cycle": [0, 0, 0, 0, 0, 0, 0], "Si in a cycle": [0, 0, 0, 0, 0, 0, 0], "Ni from the precursor alone, with no sink for its carbon": [0, 0, 0, 0, 0, 0, 0], "Ni from the precursor alone, if its residues can form solids, and its carbon graphite, with no barrier": [0, 0, 0, 0, 0, 0, 0], "C left in broken ligands by its first dose": [13, 14, 16, 16, 15, 15, 15], "at_400_°C_where_the_cycles_give_no_growth": {"left_on_each_nm2": {"Si*": 16, "N*": 4.1, "O*": 4.1, "CHCHCHC*": 0.088}, "most_limiting_step": "The face is still slowly filling with N, of which the doses remove less than they bring."}}, "RPBE": {"outcomes": {"50 to 550 °C": "no growth of NiSi, with solid Si3N4 favoured", "575 to 650 °C": "unlimited growth, off the film's composition, with solid Si3N4 favoured"}, "°C": [100, 150, 200, 250, 300, 350, 400], "Ni in a cycle": [0, 0, 0, 0, 0, 0, 0], "Si in a cycle": [0, 0, 0, 0, 0, 0, 0], "Ni from the precursor alone, with no sink for its carbon": [0, 0, 0, 0, 0, 0, 0.021], "Ni from the precursor alone, if its residues can form solids, and its carbon graphite, with no barrier": [0, 0, 0, 0, 0, 0, 0.022], "still_changing_in_the_last_cycle": "75 and 150 °C", "C left in broken ligands by its first dose": [13, 15, 15, 15, 15, 11, 8.1], "at_400_°C_where_the_cycles_give_no_growth": {"left_on_each_nm2": {"Si*": 16, "O*": 4.2, "N*": 4.1}, "most_limiting_step": "The face is still slowly filling with N, of which the doses remove less than they bring."}}, "rev-vdW-DF2, if every adsorbate crowds every other": {"50 to 150 °C": "no growth of NiSi, with solid Si3N4 favoured", "175 to 400 °C": "no growth of NiSi, with solid SiO2 favoured", "425 to 450 °C": "no growth of NiSi", "475 to 650 °C": "no growth of NiSi, with solid SiO2 favoured"}, "rev-vdW-DF2, if a metal atom can join or leave the film with one halogen, as at a kink": {"50 to 525 °C": "no growth of NiSi, with solid Si3N4 favoured", "550 to 650 °C": "unlimited growth, off the film's composition, with solid Si3N4 favoured"}}, "one_simulated_cycle": {"about": "Cycle 100 of rev-vdW-DF2's simulation at 400 °C, on each nm². Only the largest amounts are given.", "doses": [{"dose": "NiCp(NO)", "gases_given_off_less_taken_up": {}, "left_after_its_purge": {"Si*": 16, "N*": 4.2, "O*": 4.0}, "change_in_solids": {}}, {"dose": "SiH3Cl", "gases_given_off_less_taken_up": {}, "left_after_its_purge": {"Si*": 16, "N*": 4.2, "O*": 4.0}, "change_in_solids": {}}]}, "simulated_window_up_to_400_°C": {"rev-vdW-DF2": "none", "r²SCAN+rVV10": "none", "optB88-vdW": "none", "RPBE": "none", "agreement": "No functional has one.", "rev-vdW-DF2, if every adsorbate crowds every other": "none", "rev-vdW-DF2, if a metal atom can join or leave the film with one halogen, as at a kink": "none"}}